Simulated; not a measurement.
{"formula": "GeSbTe3", "space_group": "R3m", "property": "relaxed structure and formation energy", "method": {"name": "r²SCAN+rVV10", "program": "dft", "known_error": "On layered crystals in our tests, it missed measured formation enthalpies by 0.08 eV per atom and volumes by 1.9% on average. Its competing phases and elements may have used any of our builds. Put on one zero, their energies agreed within 0.13 meV per atom in nine of ten, but about one magnetic run in fifty ended in another state."}, "notes": ["The values with spin–orbit coupling rest on a further run, with no atom moved. All the others leave it out.", "The hull is built from a list of measured and predicted phases of these elements, in the same method. Most of those were relaxed by a learned potential and then loosely by DFT, which in a few left the potential's cell as it was.", "The states at the Fermi level are averaged over about 0.1 eV.", "A label such as Te1 counts that element's sites, in the structure's order.", "The formation energy is relative to diamond Ge, rhombohedral Sb and trigonal Te."], "structure": {"cell": {"a": 4.106, "c": 30.9}, "sites": [["Ge", "3a", 0, 0, 0], ["Sb", "3a", 0, 0, 0.2049], ["Te", "3a", 0, 0, 0.3815], ["Te", "3a", 0, 0, 0.6012], ["Te", "3a", 0, 0, 0.8127]], "relaxed_in": "r²SCAN+rVV10", "before_relaxation": {"source": "a calculated one from the Materials Project", "space_group": "R3m", "cell": {"a": 4.207, "c": 29.614}, "sites": [["Ge", "3a", 0, 0, 0], ["Sb", "3a", 0, 0, 0.2001], ["Te", "3a", 0, 0, 0.3843], ["Te", "3a", 0, 0, 0.5995], ["Te", "3a", 0, 0, 0.8052]]}}, "values": {"formation_energy_eV_per_atom": -0.064, "energy_above_hull_meV_per_atom": 44, "cohesive_energy_eV_per_atom": 2.94, "band_gap_eV": 0.0, "states_at_fermi_level_per_eV_per_atom": 0.52, "unenhanced_sommerfeld_coefficient_mJ_per_K2_per_mol_of_atoms": 1.22, "density_g_per_cm3": 6.37, "volume_Å3_per_atom": 30.07, "magnetic_order": "none", "formation_energy_with_spin_orbit_eV_per_atom": -0.059, "band_gap_with_spin_orbit_eV": 0.0, "states_at_fermi_level_with_spin_orbit_per_eV_per_atom": 0.53, "dimensions_of_bonding": 2, "is_polar": true, "nearest_neighbours_Å": {"Ge–Te": 2.8, "Sb–Te": 2.99}, "neighbours": {"Ge": "6 Te (3 at 2.80 and 3 at 3.12 Å)", "Sb": "6 Te (3 at 2.99 and 3 at 3.07 Å) [SbTe₆ octahedron, angles 84 to 95°]", "Te1": "3 Ge at 2.80 Å", "Te2": "3 Sb at 3.07 Å and 3 Ge at 3.12 Å", "Te3": "3 Sb at 2.99 Å"}, "lowest_mixture_of_other_formulas": [{"formula": "GeSb6Te10", "space_group": "R-3m", "share_of_atoms": 0.567, "formation_energy_eV_per_atom": -0.123, "structure_is_by_analogy": true}, {"formula": "GeTe", "space_group": "R-3m", "share_of_atoms": 0.333, "formation_energy_eV_per_atom": -0.069, "structure_is_from": "Alexandria"}, {"formula": "Te", "share_of_atoms": 0.1}], "energy_above_that_mixture_meV_per_atom": 28}, "notes_on_the_results": {"notes": ["DFT reaches this structure both by itself and after a learned potential has taken the relaxation's first steps. No distortion of lower symmetry was looked for, except any that an order of spins or orbitals brings, so the crystal may be unstable against one.", "Through its 6 Te, Ge shares edges with 6 Ge and 3 Sb, and corners with 3 Sb. Through its 6 Te, Sb shares edges with 3 Ge and 6 Sb, and corners with 3 Ge.", "The strongest bonds, judged by their lengths, form layers, and the shortest contact between those is Te–Te at 3.84 Å.", "The crystal lies 44 meV per atom above another structure of this formula, one built by analogy with a form of SbSiTe₃, in space group R-3. That structure has a formation energy of −0.108 eV per atom and 32.9 Å³ per atom, and is listed with 10 atoms in its primitive cell. On its own mesh of k-points, that structure's gap is 0.6 eV in r²SCAN+rVV10 (a full calculation, which looks between those k-points, may find it up to 1 eV narrower, or closed).", "No moments survive from a start with parallel spins."]}, "run_times": {"relaxation_and_ground_state": ["r²SCAN+rVV10 single point, 4 runs (5 atoms): from 8 s (338 k-points, light settings) to 13 s (100 k-points, spin-polarised) on 4 vCPUs (AMD EPYC), summing to 45 s.", "r²SCAN+rVV10 relaxation, 2 runs (5 atoms): 19 s (338 k-points, 9 steps) and 21 s (722 k-points, 8 steps) on 16 vCPUs (AMD EPYC).", "r²SCAN+rVV10 relaxation, 2 runs (5 atoms, 6 steps): 13 s (100 k-points) and 13 s (98 k-points) on 4 vCPUs (AMD EPYC).", "r²SCAN+rVV10 single point with band energies (5 atoms, 392 k-points, bands at 180 k-points): 9 s on 16 vCPUs (AMD EPYC).", "r²SCAN+rVV10 single point with density of states (5 atoms, 121 k-points, 968-point k-mesh for the density of states): 14 s on 4 vCPUs (AMD EPYC).", "r²SCAN+rVV10+SOC single point with density of states (5 atoms, 121 k-points, 968-point k-mesh for the density of states): 16 s on 16 vCPUs (AMD EPYC).", "Together these used 23 vCPU-minutes."]}}